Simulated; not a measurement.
{"formula": "SrAl2O4", "space_group": "Ama2", "property": "spontaneous polarisation and its reversal", "method": {"name": "r²SCAN, by the Berry phase along a path from a relaxed non-polar structure, at 0 K", "program": "The DFT code, with our own scripts for that structure, the path, the branch and the barrier", "known_error": "No measurement tests this route's polarisation, but those of 22 ferroelectric phases were typically 28% from the measured ones in our tests."}, "notes": ["The polarisation by this route is the change from the reference, a non-polar structure halfway to the reversed crystal, on the one branch that the Berry phase follows over 7 points of a path from there to the crystal, which are interpolated and not relaxed. It is the charge that this route carries, and one that moves other atoms, or turns whole molecules, can give another size or the opposite sign.", "The reference was relaxed with its symmetry held, and is given with its own axes, origin and order of sites.", "The reference is the top of the path. Another route could be easier.", "The ideal field comes from the path's steepest slope of the energy against the polarisation, with the whole crystal turning over at once. Real crystals switch at far lower fields, by moving the walls between domains, if they don't break down first.", "Of five far references that were found, DFT was given only the two that a learned potential, PET-OMat, chose after relaxing each itself. No value here is the potential's.", "References were sought only in the crystal's primitive cell. An antipolar order that needs a larger cell wasn't tried, and could lie far lower, even below the crystal.", "The remaining notes are on the crystal's structure and ground state.", "The gap in r²SCAN is typically 20 to 30% too narrow, by our tests."], "caution": "Some of these results are doubtful; see the notes after them.", "values": {"spontaneous_polarisation_μC_per_cm2": null, "switching_barrier_upper_bound_meV_per_atom": 584, "polar_well_depth_upper_bound_meV_per_atom": null, "ideal_switching_field_upper_bound_MV_per_cm": 230, "polarisation_by_this_route_μC_per_cm2": 73.7, "its_components_along_the_axes_μC_per_cm2": {"c": -73.7}, "quanta_between_branches_μC_per_cm2": {"c": 42.6}, "shifts_along_the_polarisation_Å": {"Sr": 0.42, "Al": 0.59, "O1": -0.07, "O2": -0.22, "O3": 0.15}, "reference_band_gap_eV": 2.68, "reference_energy_above_the_crystal_meV_per_atom": 584, "reference_structure": {"space_group": "P2/m", "cell": {"a": 4.902, "b": 8.019, "c": 5.308, "beta": 114.91}, "sites": [["Sr", "1a", 0, 0, 0], ["Sr", "1b", 0, 0.5, 0], ["Al", "4o", 0.4436, 0.2571, 0.6938], ["O", "1d", 0.5, 0, 0], ["O", "1h", 0.5, 0.5, 0.5], ["O", "2j", 0.5, 0.3457, 0], ["O", "4o", 0.2116, 0.2159, 0.3445]]}}, "structure": {"cell": {"a": 8.49, "b": 8.859, "c": 5.127}, "sites": [["Sr", "4b", 0.25, 0.0043, 0], ["Al", "8c", 0.054, 0.1744, 0.4664], ["O", "4a", 0, 0, 0.3334], ["O", "4b", 0.25, 0.2033, 0.3744], ["O", "8c", 0.0449, 0.1774, 0.8085]], "relaxed_in": "r²SCAN", "starting_structure": "a calculated one from the Open Quantum Materials Database"}, "ground_state": {"method": "r²SCAN", "program": "dft", "energy_above_hull_meV_per_atom": 15, "magnetic_order": "none"}, "notes_on_the_results": {"notes": ["The polarisation is given as this route's and not as the crystal's, since a path with a barrier of over 300 meV per atom doesn't show that a field could reverse the crystal.", "The shifts of the crystal's sites run from the reference to the crystal, and are measured from the mean of the O atoms. The largest shift in any direction is 1.32 Å, of Al.", "The path has a gap at every point that was calculated.", "The reference lies so high that it says little of how firmly the crystal is polar, and no depth is given for the polar well.", "The search went on to far references, which take a large shear, or a shift of over 1.2 Å for some atom or 0.56 Å as a root mean square. Their paths' values are printed only for comparison, since a real crystal may well not switch by so long a route.", "A far one, in space group Cccm, lies 573 meV per atom above the crystal. Its unrelaxed path's barrier is 573 meV per atom, and it carries 31.1 μC/cm².", "A far one, in space group P-1, lies 226 meV per atom above the crystal. Its unrelaxed path's barrier is 582 meV per atom, and it carries 52.4 μC/cm².", "The remaining notes are on the crystal's structure and ground state.", "The crystal lies 15 meV per atom above another structure of this formula, a measured one (COD 2002284) in space group P2_1."]}, "run_times": {"this_property": ["r²SCAN relaxation, 7 runs (14 atoms): from 9 s (81 k-points, 2 steps) to 25 s (48 k-points, 12 steps) on 4 vCPUs (AMD EPYC), summing to 1.8 min.", "r²SCAN relaxation, 2 runs (14 atoms, 60 k-points): 6 s (2 steps) and 15 s (11 steps) on 16 vCPUs (AMD EPYC).", "r²SCAN single point, 3 runs (14 atoms): from 12 s (180 k-points) to 15 s (288 k-points) on 4 vCPUs (AMD EPYC), summing to 42 s.", "r²SCAN single point, 2 runs (14 atoms, 224 k-points): 8 to 9 s each on 16 vCPUs (AMD EPYC).", "r²SCAN single point with band energies, 2 runs (14 atoms): 7 s (60 k-points, bands at 176 k-points) and 8 s (48 k-points, bands at 123 k-points) on 16 vCPUs (AMD EPYC).", "r²SCAN single point with band energies, 4 runs (14 atoms): from 9 s (48 k-points, bands at 4 k-points) to 15 s (48 k-points, bands at 71 k-points) on 4 vCPUs (AMD EPYC), summing to 49 s.", "r²SCAN single point with Berry-phase polarisation, 28 runs (14 atoms): from 12 s (75 k-points) to 23 s (196 k-points) on 4 vCPUs (AMD EPYC), summing to 8.6 min.", "The learned potential PET-OMat, screening of polarisation-switching paths (14 atoms, 5 paths): 41 s on 4 vCPUs (AMD EPYC).", "Together these used 64 vCPU-minutes."]}}